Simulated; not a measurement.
{"formula": "Ti5Si3", "space_group": "P6_3/mcm", "property": "the elastic constants, and the bulk, shear and Young's moduli", "method": {"name": "small strains, starting from the crystal as relaxed in OFR2", "program": "VASP 6.6.1", "run_in": "OFR2", "as_run": ["VASP strained the relaxed crystal, in OFR2."], "in_general": "The cell is strained slightly along each independent direction, its atoms are relaxed, and the elastic constants are read from the stresses, in the ground state's own method and magnetic order. The moduli are Hill's means for a dense polycrystal at 0 K. They say how a perfect crystal gives at first, and nothing of when it yields or breaks. Our DFT code, VASP or ABINIT gives the forces and stresses, and our own scripts fit the constants to them. Outside our DFT code they also relax the atoms, and they correct VASP's stress for its cutoff."}, "notes": ["VASP strained the relaxed crystal, in OFR2."], "structure": {"cell": {"a": 7.416, "c": 5.086}, "sites": [["Ti", "4d", "1/3", "2/3", 0], ["Ti", "6g", 0.2502, 0, 0.25], ["Si", "6g", 0.608, 0, 0.25]], "relaxed_in": "OFR2", "starting_structure": "a measured one from the Crystallography Open Database"}, "values": {"bulk_modulus_in_GPa": 149, "shear_modulus_in_GPa": 100, "Young's_modulus_in_GPa": 246}, "notes_on_the_results": {"notes": ["Elastic constants in GPa (atoms relaxed under strains of about 2%, x along a and y in the plane of a and b): C₁₁ = 300, C₁₂ = 119, C₁₃ = 56.2, C₃₃ = 287, C₄₄ = 98.7.", "A polycrystal, by Hill's mean: bulk modulus 149 GPa, shear modulus 100 GPa, Young's modulus 246 GPa, Poisson's ratio 0.23."]}, "run_times": {"this_calculation": ["The learned potential PET-OMat, finite-difference Hessian to precondition DFT's relaxation, 4 runs (16 atoms): 11 to 12 s each on 4 vCPUs (Intel Xeon), summing to 47 s.", "VASP, OFR2 relaxation in a fixed cell for the elastic constants, 2 runs (16 atoms, 768 k-points, 3 steps): 15 to 17 min each on 16 vCPUs (AMD EPYC).", "VASP, OFR2 relaxation in a fixed cell for the elastic constants, 2 runs (16 atoms, 768 k-points, 3 steps): 31 to 65 min each on 32 vCPUs (AMD EPYC).", "Together these used 60 vCPU-hours."]}}